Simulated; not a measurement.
{"compound": "C20H28N8Si", "formula": "C20H28N8Si", "g_per_mol": 408.6, "smiles": "Cc1cc(C)n([Si](n2nc(C)cc2C)(n2nc(C)cc2C)n2nc(C)cc2C)n1", "crystal": "The start is a measured structure (at 150 K, Armbruster et al., 2009, doi:10.1039/b906333a; COD 7001724). As it's used here, it's in P-1 and is made of molecules, with 4 C20H28N8Si in a primitive cell.", "method": "Plane-wave PAW DFT in VASP 6.6.1, at 520 eV, without spin–orbit coupling. rev-vdW-DF2 relaxed the crystal, with its cell and in its starting symmetry unless a mode at Γ proved clearly unstable, and the free molecule. r²SCAN-D4, r²SCAN+rVV10 and, in all but the dearest crystals, PBE0-D4 are single points on those structures. The compound is taken to stay this crystal and to evaporate whole: melting, other crystal forms, the loss of a ligand and decomposition weren't calculated, so a value doesn't show that it can be sublimed. Each molecule is in a cube that keeps it over 9 Å from its images, with a dipole correction. The crystal's k-mesh is 2×2×1 for its energies, in a primitive cell of 9.3×11.7×19.9 Å, and repeats over at least 10.5 Å for its relaxation. PBE0's exact exchange is cut off at 7 Å in both phases. No larger or smaller molecule was tried in the vapour. Its vibrations weren't calculated, so it has no vapour pressure, and the crystal's stability is untested.", "known_errors": ["In a check against measurements, rev-vdW-DF2 met our marks for enthalpies and temperatures, but missed our mark for changes between like compounds. They're mostly halides, carbonyls, cyclopentadienyls and β-diketonates, with no amide or alkoxide. Some vibrations, single points and gases' shapes were redone after its first scores.", "On 69 measured crystals the enthalpy's mean error was 13% in rev-vdW-DF2, 13% in r²SCAN-D4, 19% in r²SCAN+rVV10 and 11% in PBE0-D4, with biases of +8%, +3%, +17% and +3%. Part of that is the measurements', as two of one compound differ by 13% on average, in the 39 that have several. In rev-vdW-DF2 the change between 92 like pairs was off by 14 kJ/mol (81% of its mean size), with the right sign in 40 of the 53 changes of 10 kJ/mol or more.", "On 29, the kelvins at which a measured pressure is reached were off by 8%, 12%, 8% and 12%, in that order of methods, and the pressures by a mean 1.0, 1.6, 1.0 and 1.7 powers of ten. For the 16 metal-organics, hypothetical packings included, log10 of the calculated pressure over the measured one averaged +1.2, +1.9, +0.1 and +2.4, and 9 M(acac)3's entropies of sublimation were 12 to 20% too high, which r²SCAN+rVV10's high enthalpies offset.", "Hypothetical packings were off by 24% in 25 enthalpies and 15% in 6 temperatures, in rev-vdW-DF2. The worst temperature, ZrBr4's, was off by -44%.", "A second DFT program, our DFT code, repeated 44 early crystals' static energies on the same structures. It differed by a mean 1.5% in r²SCAN+rVV10, but was always lower in rev-vdW-DF2: by 4 to 7% for compounds with carbon, and by up to 18% for halides.", "In small crystals, 680 eV (six tested) or finer grids (five) moved the static energies by 0.6% at most. Another 3 Å on the least vacuum and the mesh's least repeat (eleven) moved them by up to 0.3%, or 2% in SbI3. A larger cell for the vibrations moved six crystals' entropies by up to 1.6%, and their lowest optical modes by up to 7%, but in 39 whose first cell had forces of over 0.04 eV/Å it moved the entropy by up to 6%, and in 17 of those a low mode by 10 to 58%. ", "For a random 30 early molecules of over 35 atoms, a longer search of the gas's shapes, from another seed, gained at most 0.6 kJ/mol (0.3% of the static energy). "], "spin": {"net_unpaired_electrons": "0", "about": "No other spin of the crystal's own molecule was calculated."}, "sublimation": [{"change": "C20H28N8Si, crystal → C20H28N8Si, gas", "static_energy_kJ_per_mol": {"rev-vdW-DF2": 150.1, "r²SCAN-D4": 138.3, "r²SCAN+rVV10": 156.8, "PBE0-D4": 131.5, "range": "25.3 kJ/mol, 18% of their mean size"}, "enthalpy_at_298_K_kJ_per_mol_guessed_as_2RT_less": {"rev-vdW-DF2": 145.2, "r²SCAN-D4": 133.3, "r²SCAN+rVV10": 151.9, "PBE0-D4": 126.5, "range": "25.4 kJ/mol, 18% of their mean size"}}], "parts_of_the_first_static_energy_kJ_per_mol": {"parting_the_rigid_molecules_in_rev-vdW-DF2": 159.3, "their_relaxing_in_the_gas_in_rev-vdW-DF2": -9.2, "the_D4_term_of_r²SCAN-D4": 94.4, "the_D4_term_of_PBE0-D4": 151.6}, "in_rev-vdW-DF2": {"mean_bonds_Å": {"measured": {"Si–N": 1.719}, "relaxed_crystal": {"Si–N": 1.744}, "gas": {"Si–N": 1.741}}, "crystal": {"density_g_per_cm3": 1.268, "short_contacts_between_molecules_Å": {"N···H": 2.48, "C···H": 2.69, "H···H": 2.16}, "space_group": "P-1", "hall_symbol": "-P 1", "cell_Å_and_degrees": [9.303, 11.717, 19.941, 88.514, 84.765, 81.452], "fractional_sites": "Si 0.6509 0.7304 0.0780; Si 0.6458 0.7323 0.5940; N 0.8088 0.7940 0.1754; N 0.3967 0.7801 0.0214; N 0.6164 0.5247 0.1361; N 0.7870 0.8375 0.9725; N 0.7075 0.8307 0.1292; N 0.4608 0.7526 0.0812; N 0.7152 0.5920 0.1059; N 0.7186 0.7439 0.9941; N 0.3986 0.6559 0.6424; N 0.5920 0.7337 0.4626; N 0.7874 0.9175 0.5734; N 0.7844 0.6052 0.6926; N 0.4570 0.7496 0.6124; N 0.6972 0.7174 0.5082; N 0.7120 0.8539 0.6209; N 0.7206 0.6042 0.6325; C 0.7365 0.9877 0.1824; C 0.2244 0.7980 0.1103; C 0.8430 0.4205 0.1218; C 0.7697 0.7226 0.8843; C 0.8249 0.8893 0.2073; C 0.2547 0.8080 0.0394; C 0.6940 0.4214 0.1455; C 0.8180 0.8237 0.9063; C 0.6622 0.9483 0.1330; C 0.3572 0.7636 0.1358; C 0.8540 0.5305 0.0972; C 0.7067 0.6732 0.9410; C 0.9220 0.8843 0.2634; C 0.1508 0.8501 0.9884; C 0.6209 0.3253 0.1763; C 0.8959 0.9070 0.8645; C 0.5537 0.0096 0.0890; C 0.3956 0.7416 0.2062; C 0.9824 0.5841 0.0692; C 0.6343 0.5679 0.9491; C 0.2192 0.8070 0.6292; C 0.8161 0.6748 0.4090; C 0.7401 0.0127 0.6726; C 0.7864 0.4211 0.6594; C 0.2557 0.6912 0.6522; C 0.6644 0.7072 0.4029; C 0.8031 0.0131 0.6049; C 0.8241 0.4944 0.7086; C 0.3489 0.8422 0.6039; C 0.8344 0.6821 0.4767; C 0.6819 0.9112 0.6813; C 0.7192 0.4927 0.6118; C 0.1560 0.6122 0.6835; C 0.5861 0.7101 0.3407; C 0.8721 0.1069 0.5683; C 0.8968 0.4599 0.7712; C 0.3794 0.9528 0.5712; C 0.9686 0.6592 0.5133; C 0.5976 0.8647 0.7400; C 0.6494 0.4644 0.5512; H 0.7286 0.0764 0.1986; H 0.1182 0.8141 0.1390; H 0.9322 0.3492 0.1230; H 0.7793 0.6902 0.8332; H 0.9932 0.8005 0.2642; H 0.8569 0.8948 0.3126; H 0.9903 0.9537 0.2584; H 0.1881 0.8109 0.9391; H 0.1436 0.9448 0.9820; H 0.0403 0.8309 0.0037; H 0.5199 0.3599 0.2068; H 0.6924 0.2714 0.2095; H 0.5927 0.2698 0.1370; H 0.9413 0.9653 0.8963; H 0.8217 0.9602 0.8320; H 0.9857 0.8609 0.8309; H 0.5405 0.1033 0.0961; H 0.5902 0.9933 0.0355; H 0.4455 0.9815 0.0991; H 0.2957 0.7495 0.2406; H 0.4643 0.8038 0.2215; H 0.4562 0.6541 0.2119; H 0.9932 0.6599 0.0989; H 0.9743 0.6129 0.0164; H 0.0822 0.5215 0.0712; H 0.6384 0.5247 0.9006; H 0.5183 0.5915 0.9671; H 0.6851 0.5052 0.9854; H 0.1111 0.8581 0.6305; H 0.9017 0.6489 0.3692; H 0.7364 0.0786 0.7103; H 0.8044 0.3272 0.6586; H 0.2152 0.5461 0.7151; H 0.1087 0.5677 0.6446; H 0.0636 0.6603 0.7143; H 0.4824 0.7694 0.3470; H 0.5612 0.6235 0.3298; H 0.6530 0.7381 0.2966; H 0.9292 0.0766 0.5199; H 0.9511 0.1396 0.5981; H 0.7879 0.1802 0.5574; H 0.9275 0.5353 0.7949; H 0.9971 0.3974 0.7611; H 0.8240 0.4189 0.8081; H 0.4342 0.9364 0.5202; H 0.4502 0.9976 0.5997; H 0.2773 0.0116 0.5658; H 0.9804 0.7338 0.5439; H 0.9679 0.5832 0.5472; H 0.0648 0.6424 0.4768; H 0.6005 0.9164 0.7849; H 0.6425 0.7744 0.7506; H 0.4822 0.8673 0.7304; H 0.6455 0.3712 0.5495; H 0.7068 0.4904 0.5037; H 0.5359 0.5085 0.5536"}, "gas": {"C20H28N8Si": {"search": "The learned potential OrbMol-v2 relaxed 32 shaken starts, with any groups turned, and no other isomer tried. DFT relaxed the shape that it has in the crystal's start, and the potential's lowest. They ended within 0.3 kJ/mol.", "dipole_D": 0.02, "structure_Å": "Si 0.000 0.000 0.000; N -1.272 1.756 1.595; N 1.907 -1.885 -0.237; N 1.404 1.886 -1.312; N -2.039 -1.757 -0.046; N -0.702 0.494 1.515; N 1.570 -0.670 0.341; N 0.141 1.361 -1.077; N -1.010 -1.185 -0.779; C -1.448 0.675 3.584; C 3.614 -1.113 1.046; C -0.168 3.040 -2.476; C -1.998 -2.601 -2.154; C -1.719 1.859 2.845; C 3.139 -2.146 0.192; C 1.210 2.896 -2.156; C -2.631 -2.608 -0.881; C -0.805 -0.181 2.715; C 2.600 -0.182 1.121; C -0.829 2.054 -1.773; C -0.966 -1.691 -2.063; C -2.402 3.104 3.304; C 3.839 -3.395 -0.232; C 2.365 3.708 -2.641; C -3.803 -3.417 -0.431; C -0.302 -1.571 2.909; C 2.525 1.121 1.842; C -2.281 1.726 -1.687; C 0.058 -1.275 -3.065; H -1.699 0.469 4.621; H 4.581 -1.053 1.539; H -0.623 3.776 -3.133; H -2.260 -3.192 -3.027; H -2.438 3.836 2.486; H -1.872 3.558 4.156; H -3.432 2.894 3.633; H 3.186 -3.987 -0.887; H 4.115 -4.012 0.638; H 4.768 -3.165 -0.778; H 3.300 3.325 -2.211; H 2.255 4.766 -2.356; H 2.445 3.672 -3.739; H -4.048 -3.174 0.612; H -3.590 -4.496 -0.499; H -4.688 -3.217 -1.055; H -0.571 -1.923 3.914; H -0.749 -2.252 2.167; H 0.794 -1.633 2.806; H 3.489 1.333 2.323; H 1.745 1.119 2.622; H 2.296 1.939 1.139; H -2.620 1.748 -0.638; H -2.503 0.725 -2.092; H -2.860 2.463 -2.257; H -0.058 -1.872 -3.979; H 1.073 -1.434 -2.668; H -0.036 -0.211 -3.335"}}}, "run_times": ["r²SCAN single point on a molecule, to choose its spin, in VASP (57 atoms): 137 s on 16 vCPUs (Intel Xeon).", "rev-vdW-DF2 relaxation of a crystal and its cell in VASP (228 atoms): 2,902 s on 32 vCPUs (AMD EPYC).", "single points on a crystal, up to r²SCAN+rVV10, in VASP (228 atoms): 1,191 s on 32 vCPUs (Intel Xeon).", "single points on a crystal, up to PBE0, in VASP (228 atoms): 8,004 s on 32 vCPUs (AMD EPYC).", "rev-vdW-DF2 single point on a molecule in its crystal's shape, in VASP, 2 runs (57 atoms): 213 to 227 s each on 16 vCPUs (AMD EPYC).", "a search of a molecule's shapes, with the learned potential OrbMol-v2 (57 atoms): 176 s on 8 vCPUs (Intel Xeon).", "rev-vdW-DF2 relaxation of a molecule in VASP, 2 runs (57 atoms): 1,767 to 1,798 s each on 16 vCPUs (AMD EPYC).", "single points on a molecule, up to r²SCAN+rVV10, in VASP (57 atoms): 682 s on 16 vCPUs (AMD EPYC).", "single points on a molecule, up to PBE0, in VASP (57 atoms): 1,108 s on 16 vCPUs (AMD EPYC)."]}